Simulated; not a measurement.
{"formula": "Mo3Te4Se2", "space_group": "P-6m2", "property": "spin–orbit splittings at the band edges", "method": {"name": "r²SCAN with spin–orbit coupling", "program": "dft", "known_error": "In our tests on 11 semiconductors with no atom heavier than tellurium, r²SCAN's split-off energies were typically 5% under the measured ones (in Carrier and Wei, arXiv:cond-mat/0403409), while its gaps are usually too narrow, and its spin splittings have had only one test against measurement (Sakano et al., arXiv:1205.3005)."}, "notes": ["The bands, and so the gap, were made self-consistent with spin–orbit coupling, with no atom moved.", "The remaining notes are on the crystal's structure and ground state.", "With spin–orbit coupling a gap in r²SCAN+rVV10 is usually too narrow, so it needn't be nearer the real one than the gap without."], "caution": "The crystal's structure or ground state is in some doubt; see the notes after the results.", "values": {"r²SCAN_gap_without_the_coupling_eV": 0.4, "r²SCAN_gap_with_the_coupling_eV": 0.27, "valence_top_at": "H", "conduction_bottom_at": "H", "valence_spin_splitting_meV": 220, "conduction_spin_splitting_meV": 16}, "structure": {"cell": {"a": 3.457, "c": 21.454}, "sites": [["Mo", "1a", 0, 0, 0], ["Mo", "2h", "1/3", "2/3", 0.3162], ["Te", "2g", 0, 0, 0.2311], ["Te", "2g", 0, 0, 0.4014], ["Se", "2h", "1/3", "2/3", 0.0751]], "relaxed_in": "r²SCAN+rVV10", "starting_structure": "a calculated one from the Alexandria database"}, "ground_state": {"method": "r²SCAN+rVV10", "program": "dft", "energy_above_hull_meV_per_atom": 39, "magnetic_order": "none"}, "notes_on_the_results": {"notes": ["Without the coupling, neither edge is a threefold level that lies clear of the other bands, so no split-off energy is given.", "Spins at the valence edge: the next level's spin isn't opposed to the edge's. The edge and the nearest level with an opposed spin lie 218 meV apart, with their spins along [0 0 1]. The edge is a valley away from the k-points at which time reversal makes them meet, so it has no linear coefficient.", "Spins at the conduction edge: the band's two branches lie 16 meV apart, with their spins along [0 0 1]. The edge is a valley away from the k-points at which time reversal makes them meet, so it has no linear coefficient.", "The remaining notes are on the crystal's structure and ground state.", "In r²SCAN+rVV10, a gap as narrow as this crystal's is often half the real one, or less."]}, "run_times": {"this_property": ["r²SCAN single point, 2 runs (9 atoms): 11 s (98 k-points) and 16 s (242 k-points) on 4 vCPUs (AMD EPYC).", "r²SCAN single point with band energies, 2 runs (9 atoms, 162 k-points): 16 s (bands at 18 k-points) and 32 s (bands at 80 k-points) on 4 vCPUs (AMD EPYC).", "r²SCAN+SOC single point with band energies (9 atoms, 128 k-points, with a search for the band edges over many further k-points): 28 s on 16 vCPUs (AMD EPYC).", "Together these used 12 vCPU-minutes."]}}